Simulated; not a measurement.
{"formula": "TlAg2BiI6", "space_group": "R3", "property": "relaxed structure and formation energy", "method": {"name": "r²SCAN+rVV10", "program": "dft"}, "notes": ["A learned potential took the relaxation's first steps, and DFT finished it. No distortion of lower symmetry was looked for, except any that an order of spins or orbitals brings, so the crystal may be unstable against one.", "The values with spin–orbit coupling rest on a further run, with no atom moved. All the others leave it out. In our tests on four compounds of Pb, formation energies lay 0.12 eV per atom below measured enthalpies on average without the coupling, and 0.03 below with it.", "The hull is built from a list of measured and predicted phases of these elements, in the same method. Most of those were relaxed by a learned potential and then loosely by DFT, which in a few left the potential's cell as it was.", "In our tests the cohesive energies of 22 transition metals missed by 0.4 eV per atom on average, and a compound carries its elements' errors in proportion.", "Without spin–orbit coupling, which lowers free atoms of Tl, Pb, Bi and Po, the cohesive energy is too high.", "A label such as Ag1 counts that element's sites, in the structure's order.", "Our list of phases has no other structure of this formula, so none was compared.", "r²SCAN+rVV10 puts Cu's and Ag's filled d levels too high, so such a compound's gap is typically 1 to 2 eV too narrow, and can close.", "With spin–orbit coupling a gap in r²SCAN+rVV10 is usually too narrow, so it needn't be nearer the real one than the gap without."], "structure": {"cell": {"a": 7.791, "c": 21.444}, "sites": [["Tl", "3a", 0, 0, 0], ["Ag", "3a", 0, 0, 0.1783], ["Ag", "3a", 0, 0, 0.6966], ["Bi", "3a", 0, 0, 0.5156], ["I", "9b", 0.0086, 0.35, 0.4413], ["I", "9b", 0.0628, 0.7306, 0.2706]], "relaxed_in": "r²SCAN+rVV10", "before_relaxation": {"source": "a calculated one from the Alexandria database", "space_group": "R3", "cell": {"a": 7.955, "c": 21.764}, "sites": [["Tl", "3a", 0, 0, 0], ["Ag", "3a", 0, 0, 0.1836], ["Ag", "3a", 0, 0, 0.7051], ["Bi", "3a", 0, 0, 0.5164], ["I", "9b", 0.0022, 0.347, 0.4429], ["I", "9b", 0.0692, 0.7301, 0.2712]]}}, "values": {"formation_energy_eV_per_atom": -0.416, "energy_above_hull_meV_per_atom": 48, "cohesive_energy_eV_per_atom": 2.41, "band_gap_eV": 1.71, "gap_is_direct": false, "least_direct_gap_eV": 1.82, "density_g_per_cm3": 6.14, "volume_Å3_per_atom": 37.58, "magnetic_order": "none", "formation_energy_with_spin_orbit_eV_per_atom": -0.363, "band_gap_with_spin_orbit_eV": 1.09, "least_direct_gap_with_spin_orbit_eV": 1.17, "dimensions_of_bonding": 3, "is_polar": true, "nearest_neighbours_Å": {"Ag–I": 3.01, "Bi–I": 3.05, "Tl–I": 3.37}, "neighbours": {"Tl": "6 I (3 at 3.37 and 3 at 3.48 Å) [TlI₆ octahedron, angles 81 to 105°]", "Ag1": "6 I (3 at 3.01 and 3 at 3.10 Å) [AgI₆ octahedron, angles 84 to 97°]", "Ag2": "6 I (3 at 3.01 and 3 at 3.11 Å) [AgI₆ octahedron, angles 84 to 97°]", "Bi": "6 I (3 at 3.05 and 3 at 3.13 Å) [BiI₆ octahedron, angles 84 to 96°]", "I1": "2 Ag at 3.01 Å, 1 Bi at 3.13 Å and 1 Tl at 3.48 Å", "I2": "1 Bi at 3.05 Å, 2 Ag at 3.10 and 3.11 Å and 1 Tl at 3.37 Å"}, "shortest_distances_of_other_pairs_Å": {"Tl–Ag": 3.82, "Ag–Bi": 3.88}, "lowest_mixture_of_other_formulas": [{"formula": "BiI3", "space_group": "R-3", "share_of_atoms": 0.4, "formation_energy_eV_per_atom": -0.513, "structure_is_from": "the Materials Project"}, {"formula": "TlAgI2", "space_group": "I4/mcm", "share_of_atoms": 0.4, "formation_energy_eV_per_atom": -0.512, "structure_is_from": "the Materials Project"}, {"formula": "AgI", "space_group": "P6_3mc", "share_of_atoms": 0.2, "formation_energy_eV_per_atom": -0.269, "structure_is_from": "the Materials Project"}], "energy_above_that_mixture_meV_per_atom": 48}, "notes_on_the_results": {"notes": ["Through its 6 I, Tl shares a face with 1 Ag, edges with 3 Ag, and corners with 3 Ag and 6 Bi. Through its 6 I, Ag1 shares a face with 1 Tl, edges with 3 Bi, and corners with 3 Tl and 6 Ag (Ag–I–Ag 133 to 150°). Through its 6 I, Ag2 shares a face with 1 Bi, edges with 3 Tl, and corners with 6 Ag (Ag–I–Ag 133 to 150°) and 3 Bi. Through its 6 I, Bi shares a face with 1 Ag, edges with 3 Ag, and corners with 6 Tl and 3 Ag.", "The formation energy is relative to hcp Tl, fcc Ag, rhombohedral Bi and solid I₂.", "No moments survive from a start with parallel spins.", "The band gap is indirect, from the zone-boundary point k = (0, 0.5, 1) to Γ. The least direct gap lies at a point near k = (0, 0, 0.1). Here k is in the reciprocal axes of the conventional cell."], "on_the_method": {"known_error": "On compounds with a large volume per atom in our tests, it missed measured formation enthalpies by 0.06 eV per atom and volumes by 1.7% on average. Its competing phases and elements may have used any of our builds. Put on one zero, their energies agreed within 0.13 meV per atom in nine of ten, but about one magnetic run in fifty ended in another state."}}, "run_times": {"relaxation_and_ground_state": ["The learned potential PET-MAD, first guess at the structure, which DFT may not use (10 atoms): 13 s on 4 vCPUs (AMD EPYC).", "r²SCAN+rVV10 single point, 2 runs (10 atoms): 14 s (16 k-points) and 26 s (3×3×3 k-mesh, spin-polarised) on 4 vCPUs (Intel Xeon).", "r²SCAN+rVV10 relaxation (10 atoms, 3×3×3 k-mesh, 9 steps): 43 s on 4 vCPUs (Intel Xeon).", "r²SCAN+rVV10 relaxation (10 atoms, 100 k-points, 2 steps): 10 s on 16 vCPUs (Intel Xeon).", "r²SCAN+rVV10 single point with band energies, 2 runs (10 atoms, 3×3×3 k-mesh): 11 s (bands at 35 k-points) and 21 s (bands at 53 k-points) on 16 vCPUs (Intel Xeon).", "r²SCAN+rVV10 single point with band energies (10 atoms, 3×3×3 k-mesh, bands at 9 k-points): 25 s on 4 vCPUs (Intel Xeon).", "r²SCAN+rVV10+SOC single point with band energies, 2 runs (10 atoms, 16 k-points): 14 s (bands at 10 k-points) and 17 s (with a search for the band edges over many further k-points) on 16 vCPUs (Intel Xeon).", "Together these used 28 vCPU-minutes."]}}